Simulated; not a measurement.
{"formula": "TiIr4Zn2Ge", "space_group": "P4/mmm", "property": "plasma frequency and Fermi velocity", "method": {"name": "r²SCAN", "program": "The DFT code and BoltzTraP2 26.3.1", "known_error": "In our tests on 28 metals, its plasma frequencies missed the measured ones by 13% in the median and were mostly too high, most of all in the magnets Fe and FeSn, at 1.7 and 2.6 times the measured."}, "notes": ["BoltzTraP2 interpolated the bands from 1152 irreducible k-points. The sums over the Fermi surface are at 300 K, without spin–orbit coupling. The plasma frequency is Drude's, unscreened. All electrons are taken to have one mean free path λ, which isn't calculated. Correlations that make electrons heavier are left out."], "values": {"plasma_frequency_eV": 3.47, "rms_fermi_velocity_1e5_m_per_s": 4.92, "resistivity_times_mean_free_path_1e-16_ohm_m2": 22.6, "lowest_plasma_frequency_eV": 2.8, "highest_plasma_frequency_eV": 4.53, "resistivity_times_mean_free_path_along_best_axis_1e-16_ohm_m2": 12.6, "resistivity_times_mean_free_path_along_worst_axis_1e-16_ohm_m2": 37.6}, "structure": {"cell": {"a": 4.233, "c": 6.192}, "sites": [["Ti", "1a", 0, 0, 0], ["Ir", "4i", 0, 0.5, 0.2571], ["Zn", "1b", 0, 0, 0.5], ["Zn", "1c", 0.5, 0.5, 0], ["Ge", "1d", 0.5, 0.5, 0.5]], "relaxed_in": "r²SCAN", "starting_structure": "a calculated one from the Open Quantum Materials Database"}, "ground_state": {"method": "r²SCAN", "program": "dft", "energy_above_hull_meV_per_atom": 35, "magnetic_order": "none"}, "notes_on_the_results": {"notes": ["The plasma frequency is 2.80 eV in the ab plane and 4.53 along c, with a root mean square of 3.47. On their own k-mesh, these sums have 0.26 states per eV and atom at the Fermi level.", "The resistivity times λ is 37.6 × 10⁻¹⁶ Ω m² in the ab plane and 12.6 along c, with a harmonic mean of 22.6."]}, "run_times": {"this_property": ["r²SCAN single point with band energies, 2 runs (8 atoms, 392 k-points): 13 s (bands at 75 k-points) and 15 s (bands at 180 k-points) on 4 vCPUs (AMD EPYC).", "r²SCAN single point with band energies, 5 runs (8 atoms, 392 k-points): from 8 s (bands at 432 k-points) to 13 s (bands at 1,152 k-points) on 16 vCPUs (AMD EPYC), summing to 56 s.", "BoltzTraP2, band interpolation and Boltzmann transport, 4 runs (8 atoms, 5 bands): from 10 s (180 irreducible k-points) to 17 s (1,152 irreducible k-points) on 4 vCPUs (AMD EPYC), summing to 50 s.", "Together these used 20 vCPU-minutes."]}}